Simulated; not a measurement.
{"formula": "BaHfSe3", "space_group": "P-1", "property": "lattice thermal conductivity", "of": {"temperature_K": 600}, "method": {"name": "the phonons' Boltzmann equation by relaxation times, with three-phonon and isotope scattering, and wave-like tunnelling between branches, on forces from r²SCAN+rVV10", "program": "The DFT code and phono3py 4.13, with our own scripts for the force constants", "known_error": "In our tests near 300 K, some in PBEsol, crystals that were too anharmonic for this method or had imaginary modes came out at 0.3 to 4 times the measured value."}, "notes": ["The crystal is taken as perfectly ordered, and any mixing of its elements on one kind of site, as in a solid solution, would usually lower the conductivity, and greatly if their masses differ widely.", "An element's sites are numbered in the order in which the structure lists them.", "Wavevectors q are in the reciprocal axes of the conventional cell.", "The values leave out spin–orbit coupling.", "The remaining notes are on the crystal's structure and ground state.", "The ground state's two gaps alone don't show whether spin–orbit coupling has inverted the bands.", "With spin–orbit coupling a gap in r²SCAN+rVV10 is usually too narrow, unless the bands are inverted, so it needn't be nearer the real one than the gap without."], "caution": "Some of these results are doubtful; see the notes after them.", "values": {"conductivity_W_per_m_K": null}, "structure": {"cell": {"a": 6.475, "b": 7.171, "c": 7.162, "alpha": 60.03, "beta": 80.44, "gamma": 89.01}, "sites": [["Ba", "2i", 0.2334, 0.6599, 0.6715], ["Hf", "1a", 0, 0, 0], ["Hf", "1d", 0.5, 0, 0], ["Se", "2i", 0.2118, 0.148, 0.1935], ["Se", "2i", 0.2265, 0.6579, 0.1565], ["Se", "2i", 0.3099, 0.188, 0.6546]], "relaxed_in": "r²SCAN+rVV10", "starting_structure": "a calculated one from the Alexandria database"}, "ground_state": {"method": "r²SCAN+rVV10", "program": "dft", "energy_above_hull_meV_per_atom": 43, "magnetic_order": "none"}, "notes_on_the_results": {"notes": ["The conductivity isn't settled, since the fitted force constants give imaginary phonons, among them one of 7i cm⁻¹ at q = (0, 1/4, 0) (in the Brillouin zone of P-1), moving the atoms mostly along a, with 41% of its kinetic energy on Se (17% on Se2 and 12% on Se3), 40% on Hf (22% on Hf1 and 18% on Hf2) and 19% on Ba, which may be the fit's error or a real instability.", "With the imaginary modes simply left out, phono3py gives 0.42 W/(m K) at 600 K, as a mean over directions, with principal values from 0.26 to 0.70. That is by relaxation times and tunnelling, and without four-phonon scattering. It may be far off, and counts as no value. In our test in DFT, five real crystals with modes of up to 110i cm⁻¹ came out at 0.3 to 1.9 times their measured conductivities.", "In its harmonic spectrum, by frozen waves, a mode at Γ or on the zone's boundary is too soft, beside the calculation's noise, to be sure of its frequency or that it's real.", "The remaining notes are on the crystal's structure and ground state.", "The crystal lies 43 meV per atom above another structure of this formula, one from our own calculations in space group Pnma.", "In r²SCAN+rVV10, a gap as narrow as this crystal's is often half the real one, or less."]}, "run_times": {"this_property": ["Drawing of randomly displaced supercells: 1 s on 4 vCPUs (AMD EPYC).", "r²SCAN+rVV10 single point, 146 runs: from 13 s (30 atoms, 16 k-points) to 1.7 min (50 atoms, 50 k-points) on 16 vCPUs (AMD EPYC), summing to 83 min.", "phono3py, harmonic phonons, after a fit of force constants to given forces (10 atoms, 891 q-points): 2.4 min on 16 vCPUs (AMD EPYC).", "phono3py, phonon Boltzmann transport by relaxation times with three-phonon scattering, after a fit of force constants to given forces (10 atoms, 891 q-points): 8.8 min on 16 vCPUs (AMD EPYC).", "Together these used 25 vCPU-hours."]}}